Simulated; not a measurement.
{"formula": "Ti5Sn3", "space_group": "P6_3/mcm", "property": "optical response and colour of a metal", "method": {"name": "r²SCAN", "program": "dft", "known_error": "In our tests on 21 metals, its reflectance near 633 nm missed the measured one by 4 percentage points in the median, but by 19 to 28 in copper, TiN and AuAl₂, and in an earlier test by 38 in VN."}, "notes": ["The spectrum is that of independent particles, without local fields or spin–orbit coupling. The free electrons' damping isn't calculated, but taken as 0.1 eV. The transitions between bands are smeared by 0.1 eV, and their lifetimes, which would smooth peaks and dips, are left out.", "A reflectance is a flat surface's at normal incidence, and the colour is that of its mirror reflection in daylight. They and ε are means over polarisations. The film is free-standing and has that mean ε, and the sunlight is AM1.5G. The sphere is far smaller than the wavelength, and a value for a range is a mean over photon energy.", "The lowest plasmon is taken as the first energy at which ε₁ rises through zero with an ε₂ under 2, or under 5 if that zero is sharp. The strongest peak of energy loss can lie far higher. Over 8 eV ε₁ often grazes zero, so the plasmon can be many eV wide, and another zero could have counted. Its energy hasn't been tested against measurement."], "values": {"unscreened_plasma_energy_of_free_electrons_eV": 2.09, "least_unscreened_plasma_energy_over_polarisations_eV": 1.74, "polarisation_of_plasmon_and_onset": "along c", "lowest_plasmon_eV": 16.58, "interband_onset_eV": null, "reflectance_percent": {"450 nm": 40, "550 nm": 50, "633 nm": 54, "650 nm": 55}, "permittivity_at_633_nm": {"ε1": -1.9, "ε2": 18}, "interband_ε2": {"0.5 eV": 51, "0.75 eV": 31, "1 eV": 30, "1.25 eV": 30, "1.5 eV": 36, "2 eV": 17, "3 eV": 11, "5 eV": 9.8}, "plasmonic_quality_−ε1/ε2_at_633_nm": 0.11, "colour_CIELAB": {"L*": 76, "a*": 0, "b*": 10, "C*": 10}, "sunlight_absorbed_by_an_opaque_piece_percent": 47, "daylight_through_a_10_nm_film_percent": 30, "width_of_hyperbolic_range_eV": 0.0, "absorption_of_a_small_sphere_in_water_um2_per_um3": {"400 to 700 nm": 17, "700 to 1350 nm": 4.4}, "mean_interband_ε2_from_800_to_2500_nm": 34}, "structure": {"cell": {"a": 8.04, "c": 5.426}, "sites": [["Ti", "4d", "1/3", "2/3", 0], ["Ti", "6g", 0.2441, 0, 0.25], ["Sn", "6g", 0.6088, 0, 0.25]], "relaxed_in": "r²SCAN", "starting_structure": "a measured one from the Crystallography Open Database"}, "ground_state": {"method": "r²SCAN", "program": "dft", "energy_above_hull_meV_per_atom": 0, "magnetic_order": "none"}, "notes_on_the_results": {"notes": ["The free electrons' plasma energy is 2.09 eV (1.7 across c and 2.7 along c). The plasmon is given for light polarised along c, where the crystal conducts best. That polarisation's ε₁ first rises through zero at 0.84 eV, but with an ε₂ of 29 that is too damped to count as a plasmon. The lowest zero that is sharp, or has little loss, is the plasmon at 16.58 eV.", "Up to 8 eV, the mean ε₂ of the transitions between bands has local peaks of 40 at 1.4 eV and 12 at 6.2 eV. For light polarised along c, the ε₂ of the transitions between bands is already over 1 at 0.3 eV, the lowest energy that is looked at, so no onset is given. A clear window, in which it stays under 1 just above the plasmon, is looked for only where the plasmon lies under 5 eV.", "At 633 nm, depending on the polarisation, it reflects 51% across c and 60% along c, a contrast of 9 points.", "The absorption of a small sphere of it in water has no strong, clear peak between 0.5 and 5 eV, but rises to 37 μm² per μm³ by 5 eV. The sphere's plasmon needs ε₁ near −3.5 and a small ε₂.", "From 2.01 eV to 2.70 eV, ε₁ is negative for one polarisation and positive for another, and that is the widest of several such stretches. But to count as hyperbolic it has to be larger in size than ε₂ in both, and no such range is 0.05 eV wide. Within that stretch it comes nearest at 2.54 eV, where ε is 2.8 + 11i across c and −2.9 + 10i along c."]}, "run_times": {"this_property": ["r²SCAN single point with independent-particle optics (16 atoms, 288 k-points, 138 empty bands): 59 min on 4 vCPUs (Intel Xeon)."]}}